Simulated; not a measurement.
{"material": "amorphous Mo₄₇N₃₃W₂₀", "nominal_atomic_percent": {"Mo": 47.0, "N": 33.0, "W": 20.0}, "how_its_cells_were_made": "The learned potential PET-MAD-S 1.6 cooled 6 melts of about 100 atoms (starting temperature 3600 to 4000 K) at 79 to 250 K/ps, with its pressure corrected to DFT's, to 45% of their starting temperature, and then to 300 K in a few ps. VASP, in r²SCAN at one k-point, without spin, then relaxed each glass's atoms and volume at 0 K. Springs keep nitrogen atoms from pairing while a cell is hot, so a real melt might lose that nitrogen as gas. So fast a quench leaves more disorder than a real glass has, and the composition may really crystallise or unmix.", "cell": "Number 6 of 6. One cell's values scatter about the glass's.", "atoms_in_the_cell": {"Mo": 48, "N": 34, "W": 20}, "structure": {"method": "A learned potential's quench, relaxed in r²SCAN by VASP.", "cubic_cell_side_angstrom": 10.957, "positions_angstrom": {"Mo": [[2.4, 7.44, 6.56], [10.35, 10.34, 10.3], [0.8, 9.22, 2.11], [3.59, 2.78, 4.32], [8.69, 6.85, 2.85], [0.83, 3.17, 7.81], [0.26, 1.61, 0.32], [5.53, 3.54, 5.9], [6.18, 1.77, 3.35], [2.61, 5.19, 0.24], [7.53, 4.93, 8.79], [1.67, 0.43, 8.82], [2.49, 2.98, 9.91], [2.42, 10.6, 0.52], [4.77, 5.43, 3.54], [0.2, 9.55, 7.27], [10.07, 5.23, 4.19], [6.06, 9.25, 7.42], [8.26, 7.4, 7.59], [8.78, 2.63, 4.43], [5.3, 5.07, 0.5], [1.81, 5.59, 8.75], [7.53, 1.79, 7.28], [7.4, 4.6, 2.63], [7.41, 5.5, 5.77], [7.29, 0.06, 10.09], [10.02, 8.09, 5.18], [8.56, 5.35, 0.46], [5.52, 0.28, 1.16], [8.69, 9.61, 2.74], [1.59, 8.59, 9.55], [1.67, 1.66, 2.7], [9.2, 2.04, 9.31], [3.66, 0.1, 3.22], [6.07, 9.94, 3.68], [0.55, 3.26, 4.82], [4.43, 10.24, 9.58], [10.53, 0.77, 3.77], [2.75, 7.77, 1.4], [7.1, 2.86, 0.47], [10.27, 6.79, 9.05], [5.25, 6.96, 6.9], [4.0, 7.17, 9.73], [6.54, 8.15, 9.82], [10.28, 1.31, 6.7], [7.31, 7.95, 4.95], [2.01, 4.65, 2.9], [0.09, 6.6, 1.09]], "N": [[6.8, 0.55, 4.99], [5.51, 3.6, 3.88], [3.27, 8.89, 10.7], [6.09, 3.87, 9.86], [5.55, 1.96, 7.39], [0.82, 4.65, 1.22], [4.02, 6.54, 5.35], [10.28, 7.68, 7.15], [4.0, 4.43, 1.85], [8.67, 10.13, 0.56], [3.02, 6.54, 3.03], [3.51, 6.24, 7.83], [2.77, 9.22, 2.99], [10.24, 9.78, 4.18], [3.49, 1.22, 9.16], [5.49, 7.07, 0.27], [6.78, 6.29, 3.76], [8.71, 3.77, 10.16], [5.94, 9.7, 10.89], [10.75, 4.86, 8.39], [6.1, 5.03, 7.26], [2.26, 1.76, 0.67], [7.65, 3.31, 5.93], [2.15, 3.03, 6.08], [8.17, 6.69, 9.69], [9.96, 8.2, 1.9], [5.45, 8.73, 5.41], [10.51, 0.23, 8.46], [4.6, 10.51, 7.56], [3.2, 10.57, 5.23], [7.13, 0.1, 2.39], [7.88, 9.22, 6.57], [8.17, 2.71, 2.38], [10.86, 8.1, 10.48]], "W": [[8.65, 10.33, 8.06], [8.85, 1.03, 1.41], [10.28, 3.52, 2.15], [10.88, 4.19, 10.42], [3.96, 2.43, 1.41], [8.64, 10.69, 5.32], [4.09, 8.07, 3.97], [3.58, 2.5, 7.46], [0.24, 5.88, 6.55], [8.89, 8.12, 0.14], [5.21, 2.02, 9.81], [1.44, 9.57, 4.56], [9.38, 4.02, 6.88], [2.93, 4.92, 6.04], [4.68, 4.7, 8.67], [1.79, 1.05, 5.77], [6.17, 7.48, 2.12], [1.18, 6.84, 4.05], [2.84, 9.81, 7.1], [4.95, 0.65, 5.82]]}}, "density": {"method": "The volume that VASP's r²SCAN gave after the learned potential's quench.", "known_error": "Against 31 measured amorphous metals it was 3% high on average, and its root-mean-square error in a change was 9%.", "g_per_cm3": 11.1}, "resistivity": {"method": "Calculated by the Kubo–Greenwood formula, in r²SCAN without spin, by our plane-wave PAW DFT code, at 500 eV on a shifted 3×3×3 mesh. The formula's delta function is broadened to a half-width of 0.1 eV at 1/e of its height. The conductivity is averaged over the axes. The structure is VASP's relaxed one, with no thermal motion, so the temperature enters only by the Fermi function. Spin–orbit coupling, localisation beyond the cell, and a real sample's impurities, voids and surfaces are left out.", "known_error": "It narrowly missed our bar on 93 measured amorphous metals with under 40% of Mn, Fe and Co. It was about 10% low on average, and the root-mean-square error of the logarithm was 26% (32% among films), against 53% for one constant. By a split made afterwards, the 71 that are based on transition metals give 21% against 28%, with 83% of clearly different pairs in the right order, where our bar is 85%. All ten that measure over 300 µΩ cm came out at 0.4 to 0.7 of that. Only one of the 93 held nitrogen, and none was a boride or phosphide of an early transition metal.", "cautions": ["Some of these results are doubtful; see the notes after them."], "at_300_k_microohm_cm": 210.0, "at_other_broadenings_microohm_cm": {"0.05 eV": 233.0, "0.2 eV": 193.0, "0.4 eV": 166.0}, "notes_on_the_results": {"cautions": ["In this cell, the program found no broadening at which the conductivity is level at 300 K.", "The ten checked alloys that were calculated at over 200 µΩ cm came out at 0.5 to 1.4 of their measured values, and mostly too low."]}}, "density_of_states": {"method": "Our sums over the same levels, in r²SCAN without spin, by our plane-wave PAW DFT code, each broadened by exp(−x²/s²) with s = 0.15 eV, and counting both spins.", "known_error": "It wasn't checked against measurements. A measured Sommerfeld coefficient is larger than the bare one, by the electrons' coupling to vibrations and spins.", "at_the_fermi_level_per_ev_and_atom": 0.46}, "run_times": ["r²SCAN ground state and Kubo–Greenwood sums in our DFT code (102 atoms): 177 s on 16 vCPUs (AMD EPYC)."]}